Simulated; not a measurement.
{"formula": "La2ZnPdO6", "space_group": "P2_1/c", "property": "band gap under pressure", "method": {"name": "r²SCAN, from cells of slightly less and more volume with the shape and atoms relaxed, at 0 K", "program": "dft", "known_error": "In our tests of r²SCAN on nine mostly stiff crystals without moments, the gap's dE/d ln V was on average 1.0 eV from the measured one and its dE/dP 7 meV per GPa, though a soft crystal's error per GPa can be many times that."}, "notes": ["The remaining notes are on the crystal's structure and ground state.", "The gap of an oxide of Zn, Cd, In or tetravalent Sn in r²SCAN is often half the real one."], "values": {"gap_slope_with_pressure_meV_per_GPa": 19.8, "gap_slope_with_log_volume_eV": -3.13, "least_direct_gap_slope_with_log_volume_eV": -3.17, "hydrostatic_bulk_modulus_GPa": 158}, "structure": {"cell": {"a": 5.583, "b": 5.652, "c": 9.673, "beta": 125.22}, "sites": [["La", "4e", 0.2594, 0.0451, 0.7496], ["Zn", "2a", 0, 0, 0], ["Pd", "2d", 0.5, 0, 0.5], ["O", "4e", 0.169, 0.0186, 0.253], ["O", "4e", 0.2573, 0.7064, 0.0448], ["O", "4e", 0.3409, 0.213, 0.0456]], "relaxed_in": "r²SCAN", "starting_structure": "a calculated one from the Alexandria database"}, "ground_state": {"method": "r²SCAN", "program": "dft", "energy_above_hull_meV_per_atom": 0, "band_gap_eV": 1.69, "magnetic_order": "none"}, "notes_on_the_results": {"notes": ["With 2% less and more volume (steps of 0.02 in ln V), and the shape and atoms relaxed, the pressure changes by +3.30 and −3.02 GPa, which is a bulk modulus of 158 GPa. Each 1% of volume changes a by 0.21%, b by 0.52% and c by 0.24%, and the angles too.", "The r²SCAN gap changes by +64 meV when squeezed and by −62 meV when stretched, so dE/d ln V is −3.13 eV and dE/dP is 19.8 meV per GPa.", "The least direct gap changes by +65 meV when squeezed and by −62 meV when stretched, so its dE/d ln V is −3.17 eV and its dE/dP is 20.1 meV per GPa."]}, "run_times": {"this_property": ["r²SCAN relaxation in a fixed cell, 7 runs (20 atoms, 150 k-points): from 13 s (2 steps) to 25 s (4 steps) on 16 vCPUs (AMD EPYC), summing to 2.4 min.", "r²SCAN single point with band energies, 3 runs (20 atoms, 36 k-points): from 9 s (bands at 47 k-points) to 11 s (bands at 59 k-points) on 16 vCPUs (AMD EPYC), summing to 30 s.", "Together these used 46 vCPU-minutes."]}}